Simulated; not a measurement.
{"formula": "Rh5Zn4Ga", "space_group": "P4/mmm", "property": "optical response and colour of a metal", "method": {"name": "r²SCAN", "program": "dft", "known_error": "In our tests on 21 metals, its reflectance near 633 nm missed the measured one by 4 percentage points in the median, but by 19 to 28 in copper, TiN and AuAl₂, and in an earlier test by 38 in VN."}, "notes": ["The spectrum is that of independent particles, without local fields or spin–orbit coupling. The free electrons' damping isn't calculated, but taken as 0.1 eV. The transitions between bands are smeared by 0.1 eV, and their lifetimes, which would smooth peaks and dips, are left out.", "A reflectance is a flat surface's at normal incidence, and the colour is that of its mirror reflection in daylight. They and ε are means over polarisations. The film is free-standing and has that mean ε, and the sunlight is AM1.5G. The sphere is far smaller than the wavelength, and a value for a range is a mean over photon energy.", "The lowest plasmon is taken as the first energy at which ε₁ rises through zero with an ε₂ under 2, or under 5 if that zero is sharp. The strongest peak of energy loss can lie far higher. Over 8 eV ε₁ often grazes zero, so the plasmon can be many eV wide, and another zero could have counted. Its energy hasn't been tested against measurement."], "values": {"unscreened_plasma_energy_of_free_electrons_eV": 6.29, "least_unscreened_plasma_energy_over_polarisations_eV": 5.44, "polarisation_of_plasmon_and_onset": "across c", "lowest_plasmon_eV": 16.01, "interband_onset_eV": null, "reflectance_percent": {"450 nm": 50, "550 nm": 49, "633 nm": 47, "650 nm": 47}, "permittivity_at_633_nm": {"ε1": 0.02, "ε2": 13}, "interband_ε2": {"0.5 eV": 32, "0.75 eV": 16, "1 eV": 13, "1.25 eV": 11, "1.5 eV": 11, "2 eV": 13, "3 eV": 12, "5 eV": 4.4}, "colour_CIELAB": {"L*": 75, "a*": -1, "b*": -1, "C*": 1}, "sunlight_absorbed_by_an_opaque_piece_percent": 38, "daylight_through_a_10_nm_film_percent": 30, "width_of_hyperbolic_range_eV": 0.0, "absorption_of_a_small_sphere_in_water_um2_per_um3": {"400 to 700 nm": 19, "700 to 1350 nm": 7.9}, "mean_interband_ε2_from_800_to_2500_nm": 15}, "structure": {"cell": {"a": 2.986, "c": 14.936}, "sites": [["Rh", "1a", 0, 0, 0], ["Rh", "2g", 0, 0, 0.1998], ["Rh", "2g", 0, 0, 0.402], ["Zn", "2h", 0.5, 0.5, 0.0999], ["Zn", "2h", 0.5, 0.5, 0.2981], ["Ga", "1d", 0.5, 0.5, 0.5]], "relaxed_in": "r²SCAN", "starting_structure": "a calculated one from the Alexandria database"}, "ground_state": {"method": "r²SCAN", "program": "dft", "energy_above_hull_meV_per_atom": 11, "magnetic_order": "none"}, "notes_on_the_results": {"notes": ["The free electrons' plasma energy is 6.29 eV (6.7 across c and 5.4 along c). The plasmon is given for light polarised across c, where the crystal conducts best. That polarisation's ε₁ first rises through zero at 1.93 eV, but with an ε₂ of 13 that is too damped to count as a plasmon. The lowest zero that is sharp, or has little loss, is the plasmon at 16.01 eV.", "Up to 8 eV, the mean ε₂ of the transitions between bands has local peaks of 14 at 2.3 eV and 8.1 at 5.9 eV. For light polarised across c, the ε₂ of the transitions between bands is already over 1 at 0.3 eV, the lowest energy that is looked at, so no onset is given. A clear window, in which it stays under 1 just above the plasmon, is looked for only where the plasmon lies under 5 eV.", "At 633 nm, by axis, ε is 0.26 + 13i across c and −0.45 + 14i along c.", "Between 0.5 and 5 eV, a small sphere of it in water absorbs with its most prominent peak at 4.44 eV, where its cross-section for each volume is 69 μm² per μm³ and ε is −0.60 + 5.1i. The sphere's plasmon needs ε₁ near −3.5 and a small ε₂.", "From 1.93 eV to 2.12 eV, ε₁ is negative for one polarisation and positive for another, and that is the widest of several such stretches. But to count as hyperbolic it has to be larger in size than ε₂ in both, and no such range is 0.05 eV wide. Within that stretch it comes nearest at 1.98 eV, where ε is 0.36 + 14i across c and −0.38 + 14i along c."]}, "run_times": {"this_property": ["r²SCAN single point with independent-particle optics (10 atoms, 400 k-points, 143 bands, k·p interpolation between the k-points): 1.9 min on 4 vCPUs (AMD EPYC)."]}}